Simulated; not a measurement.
{"formula": "KSnSbTe3", "space_group": "P2_1/m", "property": "relaxed structure and formation energy", "method": {"name": "r²SCAN+rVV10", "program": "dft"}, "notes": ["A learned potential took the relaxation's first steps, and DFT finished it. No distortion of lower symmetry was looked for, except any that an order of spins or orbitals brings, so the crystal may be unstable against one.", "The values with spin–orbit coupling rest on a further run, with no atom moved. All the others leave it out.", "The hull is built from a list of measured and predicted phases of these elements, in the same method. Most of those were relaxed by a learned potential and then loosely by DFT, which in a few left the potential's cell as it was.", "A label such as Te1 counts that element's sites, in the structure's order.", "Our list of phases has no other structure of this formula, so none was compared.", "Without spin–orbit coupling, a narrow gap in r²SCAN+rVV10 of a compound of Sb, Te, Hg or Tl can be too wide as well as too narrow.", "With spin–orbit coupling a gap in r²SCAN+rVV10 is usually too narrow, so it needn't be nearer the real one than the gap without."], "values": {"formation_energy_eV_per_atom": -0.483, "energy_above_hull_meV_per_atom": 24, "cohesive_energy_eV_per_atom": 2.93, "band_gap_eV": 0.79, "gap_is_direct": false, "least_direct_gap_eV": 0.84, "density_g_per_cm3": 5.05, "volume_Å3_per_atom": 36.31, "magnetic_order": "none", "formation_energy_with_spin_orbit_eV_per_atom": -0.474, "band_gap_with_spin_orbit_eV": 0.6, "least_direct_gap_with_spin_orbit_eV": 0.74, "dimensions_of_bonding": 3, "is_polar": false, "nearest_neighbours_Å": {"Sn–Te": 2.86, "Sb–Te": 2.95, "K–Te": 3.54}, "neighbours": {"K": "7 Te at 3.54 to 3.87 Å and 1 Sn at 3.57 Å", "Sn": "3 Te (1 at 2.86 and 2 at 2.97 Å), 2 Sn at 3.16 Å and 1 K at 3.57 Å", "Sb": "6 Te at 2.95 to 3.18 Å [SbTe₆ octahedron]", "Te1": "1 Sn at 2.86 Å, 2 Sb at 3.10 Å and 2 K at 3.66 Å", "Te2": "3 Sb (1 at 2.95 and 2 at 3.06 Å) and 2 K at 3.54 Å", "Te3": "2 Sn at 2.97 Å, 1 Sb at 3.18 Å and 3 K (1 at 3.65 and 2 at 3.87 Å)"}, "lowest_mixture_of_other_formulas": [{"formula": "KSn2SbTe4", "space_group": "R-3m", "share_of_atoms": 0.667, "formation_energy_eV_per_atom": -0.454, "structure_is_from": "our own calculations"}, {"formula": "KSbTe2", "space_group": "R-3m", "share_of_atoms": 0.333, "formation_energy_eV_per_atom": -0.611, "structure_is_by_analogy": true}], "energy_above_that_mixture_meV_per_atom": 24}, "structure": {"cell": {"a": 9.112, "b": 4.369, "c": 11.526, "beta": 108.27}, "sites": [["K", "2e", 0.2283, 0.25, 0.2769], ["Sn", "2e", 0.1288, 0.25, 0.5526], ["Sb", "2e", 0.6363, 0.25, 0.1539], ["Te", "2e", 0.1103, 0.25, 0.796], ["Te", "2e", 0.6104, 0.25, 0.8925], ["Te", "2e", 0.6445, 0.25, 0.4313]], "relaxed_in": "r²SCAN+rVV10", "before_relaxation": {"source": "a calculated one from the Alexandria database", "space_group": "P2_1/m", "cell": {"a": 9.248, "b": 4.424, "c": 11.85, "beta": 108.65}, "sites": [["K", "2e", 0.2273, 0.25, 0.2743], ["Sn", "2e", 0.1306, 0.25, 0.5554], ["Sb", "2e", 0.635, 0.25, 0.1537], ["Te", "2e", 0.113, 0.25, 0.7949], ["Te", "2e", 0.609, 0.25, 0.895], ["Te", "2e", 0.6431, 0.25, 0.4244]]}}, "notes_on_the_results": {"notes": ["Through its 3 Te, Sn shares edges with 2 Sb, and corners with 2 Sn (Sn–Te–Sn 95°). Through its 6 Te, Sb shares edges with 2 Sn and 4 Sb. That count leaves out K.", "The formation energy is relative to bcc K, grey Sn, rhombohedral Sb and trigonal Te.", "No moments survive from a start with parallel spins.", "The band gap is indirect, from Γ to the zone-boundary point k = (0, 0, 0.5). At their nearest, the two edges' k-points lie 0.29 Å⁻¹ apart. The least direct gap lies at a point near k = (0.02, 0, −0.17). Here k is in the reciprocal axes of the conventional cell."], "on_the_method": {"known_error": "On compounds with a large volume per atom in our tests, it missed measured formation enthalpies by 0.06 eV per atom and volumes by 1.7% on average. Its competing phases and elements may have used any of our builds. Put on one zero, their energies agreed within 0.13 meV per atom in nine of ten, but about one magnetic run in fifty ended in another state."}}, "run_times": {"relaxation_and_ground_state": ["The learned potential PET-MAD, first guess at the structure, which DFT may not use (12 atoms): 11 s on 4 vCPUs (AMD EPYC).", "r²SCAN+rVV10 single point, 2 runs (12 atoms): 22 s (30 k-points) and 37 s (24 k-points, spin-polarised) on 4 vCPUs (Intel Xeon).", "r²SCAN+rVV10 relaxation, 2 runs (12 atoms): 11 s (96 k-points, 2 steps) and 13 s (48 k-points, 8 steps) on 16 vCPUs (Intel Xeon).", "r²SCAN+rVV10 single point with band energies, 4 runs (12 atoms, 48 k-points): from 11 s (bands at 11 k-points) to 20 s (bands at 47 k-points) on 16 vCPUs (Intel Xeon), summing to 63 s.", "r²SCAN+rVV10+SOC single point with band energies, 2 runs (12 atoms, 30 k-points): 39 s (with a search for the band edges over many further k-points) and 42 s (bands at 14 k-points) on 16 vCPUs (Intel Xeon).", "Together these used 49 vCPU-minutes."]}}